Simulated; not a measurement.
{"material": "amorphous SiO₂/largely crystalline HfO₂ with an oxide layer of 75% Sm and 25% P", "family": "dipole layers between amorphous silica and largely crystalline hafnia", "design": {"dopant": "Sm", "codopant": "P", "share": 25}, "added_cations_1e14_per_cm2": {"P": 1.81, "Sm": 5.44}, "method": "Learned potentials made this structure. NEP89 quenched the two films, and PET-MAD relaxed them, and then, with every mass set to 25 u, melted the middle of the stack at 5000 K, held it at 3200 K for 4.5 ps, cooled it to 1400 K in 9 ps and then to 100 K, and relaxed it. r²SCAN in our DFT code at 500 eV (PAW, Γ point, dipole correction) then relaxed it for up to 12 steps, towards 0.12 eV/Å. Atoms tagged 0 stayed where the potentials put them, and those tagged 2 moved as one body. The undoped stacks' and crystalline oxides' values were calculated beforehand in our DFT code, with the same PAW files. A threshold shift is the vacuum step of a blank, which is the same stack with a layer of HfO₂, less this stack's. The learned potential is poor for open 4f shells, so it melted Y in place of Sm, and only the DFT relaxation tells the two apart. There Sm is trivalent, with its 4f electrons held in the core, so their levels are left out of the gap. In trials with P alone, no chain of bonds joined the silica to the hafnia in 3 of 16 cells. The shift of such a cell is that of two separate faces with the oxide between them, and not of a bonded gate stack.", "check_against_measurements": "This method missed its check: for six elements, differences between mean shifts were 0.32 V off, where 0.25 was allowed and predicting no change gives 0.44. That supports a large change's direction, and not its size. The other quantities are unchecked. No measured shift was compared for P. No measured shift was compared for Sm.", "limits": "There is no silicon channel, gate metal or fixed charge, and the layer was put at the interface by hand. The potentials have no explicit long-range electrostatics. PET-MAD's energies favour large dipoles more than r²SCAN's do, so it probably exaggerates differences between layers. The slab's free faces can set its gap. The melt's height is fixed by an assumed volume for each oxide, which the added thickness mostly repeats.", "note": "This is one small glass. Its step scatters from glass to glass by 0.6 to 1.2 V, depending on the layer, so only the mean of many is a prediction. A state's shares are as our DFT code divides it among the atoms, and another division would give other shares.", "caution": "Some of these results are doubtful; see the notes after them.", "zero_of_the_shifts": "The blank only adds HfO₂ to HfO₂, which should shift nothing, yet its vacuum step lies 0.26 ± 0.05 V from that of the stack with no layer, for an unknown cause. So the zero of these shifts is unsure by about that much, and those from the blank were mostly more negative than the measured ones.", "threshold_shift_of_all_cells_V": {"mean": -0.531, "standard_error": 0.08, "cells": 126, "mean_from_the_stack_with_no_layer": -0.278}, "r2SCAN": {"vacuum_step_hafnia_less_silica_eV": 0.612, "slab_gap_eV": 2.242, "highest_filled_state_shares": {"O": 0.95, "Si": 0.0, "Hf": 0.05, "P": 0.0, "Sm": 0.0}, "lowest_empty_state_shares": {"O": 0.49, "Si": 0.5, "Hf": 0.0, "P": 0.0, "Sm": 0.01}, "threshold_shift_V": -2.473, "largest_force_left_eV_per_angstrom": 2.284, "dopants": {"P": {"effective_coordination_number": 3.93, "oxygen_bond_angstrom": 1.551, "share_of_its_oxygens_on_Si": 0.12, "share_of_its_oxygens_on_Hf": 0.25}, "Sm": {"effective_coordination_number": 4.89, "oxygen_bond_angstrom": 2.315, "share_of_its_oxygens_on_Si": 0.36, "share_of_its_oxygens_on_Hf": 0.44}}, "Si_O_Si_bridges": 44, "oxygens_on_one_Si": 8, "O_O_bonds": 0}, "structure_from_the_learned_potentials": {"cell_angstrom": [10.5, 10.5, 30.0], "elements": "O O O O Si O Si O O O O O Si O O Si Si Si O Si Si O O O Si O Si O O Si O O O Si O O O O O Si Si O O Si O O O O O Si Si O O O O O O Si Si O Si O O O Si Si O O Si O O Si O Hf Hf O O O O O O O O O O O O Hf O O Hf Hf O O O Hf Hf O O Hf O Hf Hf O Hf Hf Hf Hf O O Hf O Hf O O O O O O O O O O Hf O O O O Hf Hf Hf Hf O O O O Hf O Hf O O Hf O O O O O O P Sm O O O O O O O O Sm Sm Sm O Sm P O Sm", "tags": "0100111100100001010001101111000100100000111011001000101111110001101011012121122222111221122212221112111211211122221211112111212221121222222121111111111111111111111111", "positions_angstrom": [[7.958, 3.794, 7.801], [6.353, 8.772, 10.165], [5.118, 6.359, 5.501], [9.864, 5.05, 6.25], [2.929, 9.688, 9.745], [0.918, 2.888, 9.999], [3.228, 4.339, 10.878], [4.232, 0.809, 13.035], [9.252, 0.925, 7.952], [0.346, 1.408, 5.819], [4.66, 4.962, 11.288], [6.62, 9.999, 7.815], [1.799, 3.466, 8.763], [5.679, 4.941, 7.59], [5.818, 0.955, 5.642], [0.805, 6.305, 11.534], [1.825, 1.175, 6.497], [5.72, 1.39, 12.971], [1.164, 7.209, 6.708], [4.845, 2.131, 6.193], [5.746, 4.946, 5.957], [6.408, 3.572, 9.873], [6.111, 3.83, 15.92], [1.703, 10.051, 6.502], [1.746, 1.959, 11.074], [9.263, 10.222, 13.08], [8.401, 6.04, 11.958], [7.321, 4.83, 11.986], [5.318, 7.782, 7.831], [0.31, 5.913, 7.282], [3.46, 8.271, 6.156], [2.865, 2.965, 11.688], [8.858, 8.914, 8.981], [5.643, 9.071, 8.764], [3.031, 8.655, 11.003], [2.117, 8.838, 8.581], [7.311, 4.863, 5.492], [4.976, 3.59, 5.441], [1.847, 2.175, 7.785], [2.095, 8.552, 6.983], [9.43, 7.447, 9.573], [1.222, 9.682, 12.552], [5.7, 2.941, 12.433], [9.296, 1.217, 6.323], [9.961, 5.515, 11.995], [3.27, 3.869, 9.312], [4.357, 10.012, 9.082], [9.771, 6.56, 8.307], [8.275, 6.885, 10.546], [6.4, 3.652, 8.274], [5.002, 7.804, 6.231], [8.697, 2.614, 5.747], [0.278, 7.482, 10.485], [8.28, 0.032, 5.774], [6.727, 0.585, 12.033], [9.851, 0.189, 10.548], [1.973, 5.37, 10.952], [9.23, 10.418, 9.148], [5.864, 2.205, 15.893], [1.535, 7.115, 12.711], [6.719, 10.214, 6.178], [3.318, 1.574, 5.919], [5.481, 2.404, 7.703], [0.662, 1.578, 12.217], [10.453, 0.126, 12.14], [8.514, 4.124, 6.305], [2.246, 0.591, 10.282], [6.064, 8.851, 5.553], [6.033, 4.049, 11.363], [4.273, 8.868, 15.849], [1.253, 4.799, 8.014], [2.313, 8.498, 12.438], [6.22, 2.493, 22.736], [6.179, 1.066, 19.081], [7.684, 2.491, 24.128], [0.758, 6.947, 16.815], [9.76, 4.191, 20.875], [0.966, 5.994, 22.739], [0.967, 9.498, 22.735], [0.969, 2.496, 22.745], [8.942, 9.506, 22.538], [3.731, 7.747, 24.494], [5.433, 9.566, 19.051], [10.176, 7.724, 20.951], [7.733, 6.346, 16.463], [6.537, 4.239, 24.558], [3.694, 9.508, 22.539], [9.004, 9.298, 20.266], [2.453, 0.834, 20.755], [3.729, 4.245, 24.505], [5.107, 7.742, 23.029], [7.689, 5.99, 24.127], [4.999, 6.142, 18.764], [1.292, 7.746, 24.547], [8.945, 2.494, 22.546], [5.101, 0.744, 23.028], [2.503, 2.886, 16.709], [2.748, 4.804, 16.914], [6.568, 1.497, 17.163], [10.351, 0.746, 23.03], [4.969, 0.887, 20.839], [6.34, 7.624, 19.411], [3.853, 9.729, 20.395], [6.542, 7.741, 24.554], [3.71, 5.902, 20.286], [1.073, 0.542, 19.3], [7.689, 9.495, 24.124], [3.453, 2.664, 20.274], [7.132, 2.833, 19.768], [10.217, 0.698, 20.898], [2.439, 5.994, 24.124], [6.216, 9.493, 22.739], [2.438, 2.495, 24.133], [8.976, 4.245, 24.501], [2.394, 6.889, 19.069], [1.285, 0.743, 24.557], [3.386, 8.6, 13.638], [2.357, 4.379, 19.845], [10.378, 9.535, 18.749], [7.321, 5.769, 19.515], [8.976, 0.743, 24.503], [9.937, 6.06, 18.732], [4.738, 4.227, 20.921], [8.993, 6.084, 20.47], [6.534, 0.744, 24.553], [8.498, 3.774, 17.633], [3.727, 0.746, 24.501], [1.288, 4.247, 24.559], [10.354, 7.746, 23.026], [8.878, 2.355, 20.461], [9.225, 7.475, 17.161], [10.353, 4.243, 23.033], [4.668, 7.784, 20.849], [8.944, 5.996, 22.542], [8.981, 7.747, 24.495], [3.696, 5.991, 22.542], [2.438, 9.498, 24.123], [3.694, 2.498, 22.547], [5.101, 4.24, 23.033], [7.565, 7.864, 20.936], [6.218, 5.989, 22.742], [1.291, 5.47, 18.169], [2.607, 9.694, 18.843], [4.746, 2.599, 18.77], [2.187, 2.012, 18.459], [1.559, 9.712, 15.818], [9.975, 2.047, 18.718], [9.445, 1.84, 16.297], [4.668, 8.197, 14.533], [2.402, 8.301, 17.189], [9.136, 8.874, 15.862], [4.827, 6.693, 14.626], [8.04, 8.389, 18.553], [0.45, 3.693, 17.155], [4.231, 1.942, 16.001], [7.946, 6.962, 13.17], [7.82, 0.463, 20.083], [5.852, 8.848, 13.86], [7.2, 9.086, 12.185], [6.767, 5.661, 14.823], [3.14, 0.394, 14.824], [1.646, 1.87, 15.264], [10.156, 0.055, 15.304], [9.653, 2.865, 17.382], [6.348, 1.534, 14.495], [6.363, 4.285, 18.274]]}, "structure_after_r2SCAN": {"cell_angstrom": [10.5, 10.5, 30.0], "elements": "O O O O Si O Si O O O O O Si O O Si Si Si O Si Si O O O Si O Si O O Si O O O Si O O O O O Si Si O O Si O O O O O Si Si O O O O O O Si Si O Si O O O Si Si O O Si O O Si O Hf Hf O O O O O O O O O O O O Hf O O Hf Hf O O O Hf Hf O O Hf O Hf Hf O Hf Hf Hf Hf O O Hf O Hf O O O O O O O O O O Hf O O O O Hf Hf Hf Hf O O O O Hf O Hf O O Hf O O O O O O P Sm O O O O O O O O Sm Sm Sm O Sm P O Sm", "tags": "0100111100100001010001101111000100100000111011001000101111110001101011012121122222111221122212221112111211211122221211112111212221121222222121111111111111111111111111", "positions_angstrom": [[7.958, 3.794, 7.801], [6.391, 8.859, 10.174], [5.118, 6.359, 5.501], [9.864, 5.05, 6.25], [2.899, 9.75, 9.738], [1.088, 2.863, 10.086], [3.124, 4.664, 10.774], [3.163, 1.175, 12.42], [9.252, 0.925, 7.952], [0.346, 1.408, 5.819], [4.618, 5.231, 11.146], [6.62, 9.999, 7.815], [1.799, 3.466, 8.763], [5.679, 4.941, 7.59], [5.818, 0.955, 5.642], [0.65, 6.424, 11.56], [1.825, 1.175, 6.497], [4.726, 1.606, 12.742], [1.164, 7.209, 6.708], [4.845, 2.131, 6.193], [5.746, 4.946, 5.957], [6.346, 3.587, 9.86], [5.088, 4.304, 15.499], [1.703, 10.051, 6.502], [2.006, 1.993, 11.294], [8.865, 10.797, 12.981], [8.203, 6.05, 11.9], [7.186, 4.776, 11.97], [5.318, 7.782, 7.831], [0.31, 5.913, 7.282], [3.46, 8.271, 6.156], [2.739, 3.461, 11.754], [8.858, 8.914, 8.981], [5.643, 9.071, 8.764], [2.862, 8.75, 11.028], [2.117, 8.838, 8.581], [7.311, 4.863, 5.492], [4.976, 3.59, 5.441], [1.847, 2.175, 7.785], [2.095, 8.552, 6.983], [9.31, 7.419, 9.557], [0.638, 9.584, 12.22], [5.285, 3.015, 12.248], [9.296, 1.217, 6.323], [9.808, 5.637, 12.053], [3.256, 4.028, 9.27], [4.357, 10.012, 9.082], [9.771, 6.56, 8.307], [8.138, 6.698, 10.383], [6.4, 3.652, 8.274], [5.002, 7.804, 6.231], [8.697, 2.614, 5.747], [0.076, 7.586, 10.54], [8.28, 0.032, 5.774], [5.643, 0.515, 12.136], [9.532, 0.496, 10.52], [1.854, 5.676, 10.791], [9.099, 10.433, 9.136], [4.623, 2.772, 15.661], [1.408, 7.197, 12.757], [6.719, 10.214, 6.178], [3.318, 1.574, 5.919], [5.481, 2.404, 7.703], [0.701, 1.64, 12.277], [10.169, 0.398, 12.065], [8.514, 4.124, 6.305], [2.25, 0.674, 10.172], [6.064, 8.851, 5.553], [5.86, 4.142, 11.297], [3.662, 9.599, 15.799], [1.253, 4.799, 8.014], [1.968, 8.665, 12.366], [4.749, 3.156, 22.521], [4.73, 1.729, 18.902], [6.214, 3.154, 23.914], [-0.465, 7.659, 16.737], [8.3, 4.852, 20.635], [-0.504, 6.656, 22.524], [-0.504, 10.161, 22.521], [-0.501, 3.159, 22.531], [7.472, 10.169, 22.323], [2.26, 8.41, 24.28], [3.931, 10.241, 18.825], [8.702, 8.408, 20.714], [6.55, 7.085, 16.45], [5.066, 4.902, 24.343], [2.223, 10.17, 22.324], [7.518, 9.973, 20.069], [1.0, 1.453, 20.529], [2.258, 4.908, 24.29], [3.636, 8.404, 22.814], [6.218, 6.653, 23.912], [3.477, 6.944, 18.471], [-0.179, 8.409, 24.333], [7.474, 3.157, 22.332], [3.63, 1.406, 22.813], [1.2, 3.534, 16.571], [1.376, 5.479, 16.818], [5.207, 2.058, 16.976], [8.88, 1.409, 22.816], [3.502, 1.558, 20.625], [4.901, 8.327, 19.171], [2.391, 10.367, 20.198], [5.071, 8.404, 24.339], [2.279, 6.553, 20.121], [-0.35, 1.098, 19.063], [6.218, 10.158, 23.91], [2.018, 3.296, 20.102], [5.712, 3.498, 19.505], [8.771, 1.309, 20.646], [0.968, 6.656, 23.91], [4.745, 10.156, 22.524], [0.967, 3.158, 23.918], [7.506, 4.908, 24.287], [0.907, 7.494, 19.051], [-0.186, 1.406, 24.342], [2.912, 9.145, 13.592], [0.919, 4.97, 19.652], [8.861, 10.17, 18.373], [5.814, 6.454, 19.342], [7.505, 1.406, 24.288], [8.488, 6.748, 18.522], [3.31, 4.87, 20.686], [7.525, 6.746, 20.25], [5.063, 1.406, 24.339], [7.129, 4.412, 17.371], [2.256, 1.409, 24.286], [-0.182, 4.91, 24.345], [8.883, 8.409, 22.811], [7.442, 3.005, 20.237], [8.034, 8.358, 17.069], [8.882, 4.906, 22.819], [3.239, 8.433, 20.644], [7.473, 6.659, 22.327], [7.51, 8.41, 24.28], [2.226, 6.654, 22.327], [0.967, 10.161, 23.908], [2.223, 3.161, 22.332], [3.63, 4.903, 22.818], [6.097, 8.566, 20.718], [4.747, 6.652, 22.528], [-0.168, 6.097, 18.027], [1.123, 10.182, 18.675], [3.271, 3.231, 18.533], [0.748, 2.523, 18.186], [0.754, 10.169, 15.59], [8.548, 2.667, 18.49], [8.13, 2.491, 16.032], [3.961, 8.573, 14.684], [1.536, 8.629, 17.043], [8.03, 9.387, 15.417], [3.648, 7.107, 15.107], [6.572, 9.134, 18.334], [-0.905, 4.319, 16.953], [2.975, 2.782, 15.798], [7.602, 7.066, 12.982], [6.336, 1.141, 19.957], [5.355, 8.557, 13.969], [6.943, 9.326, 12.422], [5.91, 6.313, 14.666], [2.198, 0.998, 14.602], [0.482, 2.39, 15.124], [9.25, 0.684, 15.271], [8.284, 3.494, 17.152], [4.775, 1.725, 14.375], [4.918, 4.977, 17.977]]}, "notes_on_the_results": {"known_limit": "Where our DFT code holds a lanthanide's 4f shell in the core, it uses pslibrary's PAW files with an added f projector. That projector was set by agreement with VASP, so a repeat in VASP isn't wholly independent. "}, "run_times": ["melt and quench of 2 cells with the learned potential PET-MAD, 64 runs (166 atoms): 2,978 to 6,451 s each on 4 vCPUs (AMD EPYC, Intel Xeon).", "r²SCAN relaxation in our DFT code, 128 runs (166 atoms): 169 to 1,270 s each on 16 vCPUs (AMD EPYC, Intel Xeon).", "HSE06 single point in our DFT code, 3 runs (166 atoms): 434 to 578 s each on 16 vCPUs (AMD EPYC)."]}